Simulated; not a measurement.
{"film": "amorphous InGaZnO₄", "defect": "one added H", "method": "Plane-wave PAW DFT in VASP 6.6.1, with the potentials In_d, Ga_d_GW, Zn, O and H, at 450 eV, in a periodic amorphous cell of about 72 metal atoms, made self-consistent at the one k-point (¼, ¼, ¼). Each run begins with a rough one in PBEsol, which in a charged cell gives a BRMIX warning, as it starts from neutral atoms. Every run is a single point at a structure that r²SCAN relaxed in our DFT code, in a cell that a learned potential had quenched. A defect's structure is a minimum from a search about one site. It needn't be the lowest there, nor its charge the stable one. The cell has one defect for about 100 O, and a uniform background cancels any charge. Its O are matched to the perfect film's by the least movement, which also names any vacant site, and a distance from the defect is from the nearest of that site and its H. r²SCAN and LAK are meta-GGAs, and HSE06 is a screened hybrid. A quadrupole coupling, as NMR sees it, is C_Q = eQV_zz/h, where V_zz is the largest principal value in size of the electric field gradient at the nucleus, with the atoms at rest and no spin. η is that tensor's asymmetry, from 0 to 1, and near 1 the sign of C_Q means little. Q is 2.85783 for ²H, −25.58 for ¹⁷O, 772 for ¹¹⁵In, 107 for ⁷¹Ga and 122 for ⁶⁷Zn, in mb (Pyykkö, Mol. Phys. 116, 1328, 2018), the last good to 8%. The cores are frozen, so their polarisation is left out. The atoms described are any H, any hydroxyl's O, the nearest metal to any H on metal and, where electrons are trapped, the nearby metal or pair of metals whose spheres gain most s electrons in r²SCAN. Beside an H, those must also match the metals that hold the electrons in our DFT code. If that leaves no O or no metal, the most changed one is added, which is that within 4 Å whose 1s level the defect moves most, up or down. In, Ga and Zn count as bonded to O within 2.65, 2.35 and 2.5 Å, and to H within 2.45, 2.2 and 2.25, and H to O within 1.3.", "film's_making": "The film is modelled by 8 cubic, periodic and stoichiometric cells of 168 atoms, with no surface and no hydrogen of their own. A learned potential cooled each from a melt, at 10 K/ps from 1,900 to 700 K, at no pressure. r²SCAN relaxed the cells to zero pressure, though a cube keeps a shear stress of about 1 GPa, and aged them: it put a vacancy (neutral, and +2) or a proton at each O, or a hydride beside each metal atom, relaxed, undid that and relaxed again, and kept any form that was over 0.04 eV lower with no O–O or metal–metal bond. A wider search can still find lower ones. A sputtered or ALD film isn't made so, and its structure may differ.", "known_errors": "Against PySCF's r²SCAN with all electrons in 11 small molecules, the gradients at In, Ga and Zn were on average 10 to 12% too small with the usual potentials, and 2 to 4% with semicore ones, which free the next s and p shells. With either they were about 4% too small at O, and 3% too large at H. In four cells of amorphous InGaZnO₄, semicore potentials raised In's by 10%, Ga's by 9% and Zn's by 4%. No value here is corrected for that. In five defects' cells with the usual potentials, a cutoff of 600 eV or four k-points moved an element's in r²SCAN by under 1% on average. No larger cell was tried, and no second code has repeated a film.", "lab_check": "Against seven measured couplings of Zn, Ga and O in crystalline oxides and hydroxides, r²SCAN's median miss was 20%, which misses our bar of 15%, LAK's 20% and HSE06's 18%. r²SCAN's were 20 to 26% too small at three Ga, 43% at the one Zn, and up to 17% too large at three O. With semicore potentials, which we tried afterwards, its median miss was 18%. We found none at In or H, or in a film.", "series": "Quadrupole couplings: added H atoms in amorphous InGaZnO₄", "cell": {"name": "cell 7, site 126", "atoms_with_no_defect": "In24 Ga24 Zn24 O96", "side_Å": 12.85, "film's_density_g/cm³": 5.84}, "charge": "+1", "hydrogen_is": "a hydroxyl", "atoms_within_4_Å_of_the_defect_or_described_below,_by_their_numbers_in_this_cell,_xyz_in_Å": "H 168: 0.00 0.00 0.00; O 115: -0.59 0.02 -0.79; O 122: 0.55 -0.52 1.63; In 14: -2.23 0.97 0.21; Zn 50: 0.25 0.60 -2.44; O 126: -0.80 1.93 1.46; Zn 59: -0.67 -2.00 -1.53; In 13: 2.17 -1.35 0.54; Ga 33: -0.92 -1.67 1.86; O 106: 1.94 1.90 -0.23; O 147: -0.99 -2.66 0.29; O 72: 1.36 -2.24 -1.16; Ga 40: 0.50 1.15 2.72; O 131: -2.33 -0.47 1.96; In 17: 0.59 3.39 0.51; O 97: -0.22 -1.06 -3.43; O 141: 2.05 0.92 -2.94; O 76: 3.74 -0.39 -0.30; O 94: 1.71 2.54 2.24; O 100: -1.13 1.75 -3.19; O 118: -2.37 2.91 -0.73; O 83: -3.80 0.22 -0.93; Ga 47: 2.76 2.20 -1.80", "nuclei": [{"nucleus": "²H of atom 168", "is": "a hydroxyl's H", "neighbours_(and_how_many_O_each_metal_has)": "nearest O at 0.986 and 1.79 Å; its O has Zn at 1.94 Å (4 O), In at 2.14 Å (6 O), Zn at 2.14 Å (5 O)", "C_Q_MHz": {"r²SCAN": 0.227, "LAK": 0.226, "HSE06": 0.228}, "η": {"r²SCAN": 0.09, "LAK": 0.09, "HSE06": 0.09}}, {"nucleus": "¹⁷O of atom 115", "is": "a hydroxyl's O", "neighbours_(and_how_many_O_each_metal_has)": "Zn at 1.94 Å (4 O), In at 2.14 Å (6 O), Zn at 2.14 Å (5 O); H at 0.986 Å", "from_the_defect_Å": 0.99, "in_the_perfect_film": "Zn at 1.87 Å (4 O), Zn at 1.97 Å (5 O), In at 2.04 Å (6 O)", "moved_from_there_Å": 0.15, "in_the_perfect_film_in_r²SCAN": {"C_Q_MHz": -3.14, "η": 0.97}, "C_Q_MHz": {"r²SCAN": -4.73, "LAK": -5.05, "HSE06": -4.73}, "η": {"r²SCAN": 0.81, "LAK": 0.7, "HSE06": 0.84}}, {"nucleus": "⁶⁷Zn of atom 50", "is": "the most changed metal within 4 Å", "neighbours": "O at 1.89, 1.94, 1.95 and 1.99 Å; nearest metal Zn at 2.90 Å", "from_the_defect_Å": 2.52, "in_the_perfect_film": "O at 1.87, 1.91, 1.98 and 2.04 Å; nearest metal Zn at 2.83 Å", "moved_from_there_Å": 0.11, "in_the_perfect_film_in_r²SCAN": {"C_Q_MHz": -24.2, "η": 0.88}, "C_Q_MHz": {"r²SCAN": -16.9, "LAK": -17.0, "HSE06": -17.5}, "η": {"r²SCAN": 0.91, "LAK": 0.9, "HSE06": 0.89}}], "other_atoms_within_4_Å": {"columns": "the atom (and its neighbours), its distance from the defect in Å, C_Q in MHz in the perfect film in r²SCAN, the same here in r²SCAN, LAK and HSE06, and η here in r²SCAN", "rows": ["O 122 (InGa2) 1.79 7.09 5.56 5.28 5.74 0.22", "In 14 (6 O) 2.44 201 -180 -180 -189 0.46", "O 126 (In3Ga) 2.55 3.43 3.67 3.46 3.87 0.17", "Zn 59 (5 O) 2.60 11.3 27.1 27.9 27.5 0.30", "In 13 (4 O) 2.61 178 -175 -173 -182 0.82", "Ga 33 (4 O) 2.66 -9.8 -10.6 -10.5 -11.0 0.39", "O 106 (In2Ga) 2.73 3.60 3.26 3.03 3.44 0.56", "O 147 (Ga2Zn) 2.85 5.05 5.28 4.93 5.47 0.80", "O 72 (InGaZn) 2.87 5.18 5.37 4.95 5.63 0.11", "Ga 40 (5 O) 2.99 -14.6 -18.1 -18.2 -18.7 0.28", "O 131 (In2GaZn) 3.08 3.41 3.41 3.14 3.60 0.74", "In 17 (6 O) 3.48 204 196 193 205 0.59", "O 97 (InGaZn2) 3.60 3.22 3.11 2.94 3.28 0.70", "O 141 (Ga2Zn) 3.70 4.38 4.11 3.79 4.30 0.51", "O 76 (In3) 3.77 4.79 4.53 -4.06 4.84 0.95", "O 94 (InGa2) 3.80 -3.00 -2.92 -2.78 -3.01 0.94", "O 100 (GaZn2) 3.81 2.62 2.42 2.24 2.51 0.90", "O 118 (InGa2) 3.82 4.97 5.07 4.74 5.31 0.68", "O 83 (In2GaZn) 3.92 -2.25 -2.51 -2.25 -2.75 0.69", "Ga 47 (4 O) 3.96 -17.9 -19.4 -19.4 -20.1 0.44"]}, "run_times": ["r²SCAN ground state, with core levels and field gradients, in VASP, 2 runs (168 to 169 atoms): 541 to 639 s each on 16 vCPUs (AMD EPYC).", "LAK ground state, with core levels and field gradients, in VASP (169 atoms): 873 s on 16 vCPUs (AMD EPYC).", "HSE06 ground state, with core levels and field gradients, in VASP (169 atoms): 3,261 s on 16 vCPUs (AMD EPYC)."]}